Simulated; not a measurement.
{"formula": "Ga3AlAs4", "space_group": "P-43m", "property": "a dopant's or impurity's charge states, levels and formation energy", "of": {"defect": "Sc on Ga's site"}, "series": ["Guests on Ga's site in Ga3AlAs4 (P-43m)", "Sc on Ga's site in different crystals"], "results": {"r²SCAN": {"method": {"name": "r²SCAN supercell at one k-point, searched from several starting structures in PBEsol, corrected for its size, and set against HSE06's band edges, with the energies of the states that are stable or nearly so from a larger supercell of 96 atoms at four k-points", "program": "VASP 6.6.1 for the supercells and the alignment of the band edges, and our DFT code for the host's permittivities, gap in HSE06 and competing phases, with our own scripts for the search, the relaxations and the size correction", "known_error": "As it's run here, against 16 measured levels of s and p elements on a site (12 in Si or Ge), this method was 0.09 eV off on average, or 7% of the gap (34% at worst), where guessing mid-gap is 31% off. That passed our mark. It gave no value for 2 more. The tests of the method as it's run here weren't blind: the calculation, and our rules for which values count, were refined after results on those cases had been seen, though nothing was fitted to them. Formation energies were checked only for 8 interstitial 3d metals in Si, and were 0.43 eV (16%) from measured ones on average, and mostly too low.", "formation_energies": "They are VASP's, all lowered by 0.02 eV, which is our DFT code's difference from it on single points at a charge of 0, each with its own elements. That is because VASP's PAW files here are lighter."}, "values": {"host_band_gap_in_HSE06_eV": 1.67, "stable_charges": [0], "transition_levels": [], "formation_energy_with_fermi_level_at_valence_band_top_eV": {"0": 1.58, "-1": 3.61}, "formation_energy_with_fermi_level_in_mid_gap_eV": 1.58, "growth_for_these_energies": {"favours_the_defect": "most", "chemical_potentials_from_elements_at_0_K_eV": {"Sc": -3.19, "Ga": -0.9}, "in_equilibrium_with": ["solid GaAs from the Materials Project", "solid ScAs from the Materials Project"]}}, "bader_charges": {"method": "Bader's partition of r²SCAN's density in our DFT code, on VASP's structures and spins, in units of e. They are usually much smaller than formal charges.", "by_the_cell's_charge": {"0": {"guest": 1.68, "atom_that_it_replaces": 0.77, "nearest_neighbours": [{"element": "As", "count": 4, "mean_charge": -1.35, "in_the_perfect_crystal": -1.1}]}}}, "second_code": {"method": "Our DFT code repeated the stable states in r²SCAN as single points on VASP's structures and spins, with its own PAW files and its own energies of the elements. It then searched each for a lower electronic state, with the spin free and the atoms held. The structures, the band edges, any change in a larger supercell and any hydrogen-like estimate are taken from the first calculation, so those aren't checked.", "formation_energy_from_the_elements_in_mid_gap": {"VASP_eV": -0.69, "dft_eV": -0.71, "difference_as_percent": -3.2}, "search_by_charge": {"0": "It found no state more than 0.05 eV lower."}}}, "HSE06": {"method": {"name": "HSE06 supercell at one k-point, with the atoms relaxed from where r²SCAN left them after a search in PBEsol, and corrected for its size, with r²SCAN's changes of energy in a larger supercell of 96 atoms at four k-points", "program": "Our DFT code, after the semilocal runs in VASP 6.6.1, with our own scripts for the search, the relaxations and the size correction", "known_error": "As it's run here, against 18 measured levels of s and p elements on a site (13 in Si or Ge), this method was 0.08 eV off on average, or 9% of the gap (36% at worst), and mostly too high, where guessing mid-gap is 32% off. That passed our mark. The tests of the method as it's run here weren't blind: the calculation, and our rules for which values count, were refined after results on those cases had been seen, though nothing was fitted to them."}, "values": {"host_band_gap_eV": 1.67, "stable_charges": [0], "transition_levels": []}}, "DD-RSH-CAM": {"method": {"name": "DD-RSH-CAM supercell at one k-point, with the atoms relaxed from where r²SCAN left them after a search in PBEsol, and corrected for its size, with r²SCAN's changes of energy in a larger supercell of 96 atoms at four k-points", "program": "Our DFT code, after the semilocal runs in VASP 6.6.1, with our own scripts for the search, the relaxations and the size correction", "known_error": "As it's run here, against 16 measured levels of s and p elements on a site (13 in Si or Ge), this method was 0.10 eV off on average, or 10% of the gap (42% at worst), and mostly too high, where guessing mid-gap is 31% off. That passed our mark. It gave no value for 2 more. The tests of the method as it's run here weren't blind: the calculation, and our rules for which values count, were refined after results on those cases had been seen, though nothing was fitted to them."}, "values": {"host_band_gap_eV": 1.89, "stable_charges": [0], "transition_levels": []}}}, "agreement": "The functionals r²SCAN, HSE06 and DD-RSH-CAM agree that this defect stays neutral, with no donor or acceptor level. These results aren't independent: the hybrids start from r²SCAN's structures and spins, or from each other's, and try no other charge, and r²SCAN takes HSE06's band edges.", "formation_energy_from_the_elements_in_mid_gap": {"about": "The guest comes from its element at 0 K, and any atom that it replaces returns to its own, so no compound limits their chemical potentials. The Fermi level is in the middle of HSE06's gap, and each method has its own lowest charge there. The elements have r²SCAN's structures and magnetic orders in each method, but for weak moments and moves worth under 0.05 eV, and any change that r²SCAN found in a larger supercell is added in each. Unless it's noted otherwise, the r²SCAN and rev-vdW-DF2 values are VASP's, shifted by our DFT code's difference from it on single points in r²SCAN. The HSE06 value comes from the same code and supercells as its levels, with no dispersion forces. The rev-vdW-DF2 value comes from single points in VASP on r²SCAN's structures and spins, at each charge within 0.5 eV of the lowest in r²SCAN. HSE06's and rev-vdW-DF2's formation energies haven't been checked against measurements. HSE06's value rests on elemental Sc, and a hybrid is poorly suited to a metal with partly filled d bands.", "r²SCAN": {"program": "VASP, shifted towards our DFT code", "charge": 0, "energy_eV": -0.71}, "HSE06": {"program": "our DFT code", "charge": 0, "energy_eV": -0.66, "by_charge_with_fermi_level_at_valence_band_top_eV": {"0": -0.66}}, "rev-vdW-DF2": {"program": "VASP, shifted towards our DFT code", "charge": 0, "energy_eV": -0.46}, "agreement": {"on_the_sign": "they agree", "spread_eV": 0.25, "spread_as_percent_of_the_mean_size": 41}}, "explaining_quantities": {"about": "These are for the first supercell, and the charges that came out stable, except those whose energy is only an estimate. Each functional relaxes from the last one's structure, and stops once it's predicted to gain under 8 meV more (16 in r²SCAN, after its first step), so distances may be a few hundredths of an Å off its own minimum, or still the last one's. One k-point can split bonds that should be equal, by as much as 6% for a soft centre in a narrow gap, and so a splitting of that size doesn't show a real distortion. A guest's move off its site may be false too. Orbitals are Kohn–Sham ones at the supercell's one k-point, which misses the band edges, and count from that functional's own valence-band top with no correction for the cell's charge, so they aren't transition levels. The nearest atoms needn't all be bonded.", "host_band_edges_on_r²SCAN's_structure_with_the_mean_potentials_aligned": {"r²SCAN": {"valence_band_top_eV": 0.0, "conduction_band_bottom_eV": 1.28}, "HSE06": {"valence_band_top_eV": -0.18, "conduction_band_bottom_eV": 1.49}}, "host_static_permittivity_in_r²SCAN_principal_values": [12.6, 12.6, 12.6], "r²SCAN": {"moments_and_shares": "within VASP's atomic spheres", "nearest_atoms_of_the_replaced_atom_Å": {"As": [2.46, 2.46, 2.46, 2.46]}, "by_charge": {"0": {"no_atom_moved_in_this_functional": true, "nearest_atoms_Å": {"As": [2.58, 2.58, 2.58, 2.59]}, "guest_off_its_site_Å": 0.03, "largest_move_of_a_host_atom_Å": 0.14, "the_cell's_moment_μB": 0, "highest_filled_orbital": {"eV": -0.62, "percent_on_the_guest": 6}, "lowest_empty_orbital": {"eV": 1.76, "percent_on_the_guest": 47}}}}, "HSE06": {"moments_and_shares": "Hirshfeld's and Voronoi's, in our DFT code", "nearest_atoms_of_the_replaced_atom_Å": {"As": [2.46, 2.46, 2.46, 2.46]}, "by_charge": {"0": {"nearest_atoms_Å": {"As": [2.6, 2.6, 2.6, 2.6]}, "guest_off_its_site_Å": 0.02, "largest_move_of_a_host_atom_Å": 0.16, "the_cell's_moment_μB": 0, "highest_filled_orbital": {"eV": -0.67, "percent_on_the_guest": 4}, "lowest_empty_orbital": {"eV": 2.17, "percent_on_the_guest": 17}}}}, "DD-RSH-CAM": {"moments_and_shares": "Hirshfeld's and Voronoi's, in our DFT code", "nearest_atoms_of_the_replaced_atom_Å": {"As": [2.46, 2.46, 2.46, 2.46]}, "by_charge": {"0": {"no_atom_moved_in_this_functional": true, "nearest_atoms_Å": {"As": [2.58, 2.58, 2.59, 2.59]}, "guest_off_its_site_Å": 0.03, "largest_move_of_a_host_atom_Å": 0.14, "the_cell's_moment_μB": 0, "highest_filled_orbital": {"eV": -0.66, "percent_on_the_guest": 4}, "lowest_empty_orbital": {"eV": 2.23, "percent_on_the_guest": 12}}}}}, "structure": {"host": {"relaxed_in": "r²SCAN", "relaxed_by": "our DFT code", "cell": {"a": 5.671}, "sites": [["Ga", "3c", 0, 0.5, 0.5], ["Al", "1a", 0, 0, 0], ["As", "4e", 0.2498, 0.2498, 0.2498]], "starting_structure": "an ordered model of a disordered alloy, made by putting other elements into a structure from the Materials Project or the Crystallography Open Database and relaxing it with the learned potential PET-OMat"}, "defect_in_r²SCAN": {"supercell_vectors_Å": [[-5.671, -5.671, 5.671], [-5.671, 5.671, 5.671], [-5.671, 0.0, -11.342]], "the_16_nearest_atoms_from_the_guest_by_charge_Å": {"0": [["As", 1.51, 1.48, 1.49], ["As", -1.49, 1.47, -1.51], ["As", -1.48, -1.53, 1.47], ["As", 1.48, -1.52, -1.48], ["Al", 0.02, 2.84, 2.85], ["Ga", -2.86, -0.04, 2.84], ["Ga", -2.86, 2.84, -0.02], ["Al", 0.0, 2.84, -2.87], ["Ga", 2.88, 2.84, -0.01], ["Ga", 2.87, -0.03, 2.85], ["Ga", 2.87, -0.04, -2.86], ["Al", 0.0, -2.89, 2.85], ["Ga", -2.86, -0.03, -2.88], ["Al", 0.01, -2.89, -2.87], ["Ga", -2.86, -2.91, -0.01], ["Ga", 2.87, -2.9, -0.02]]}}}, "notes": {"on all the methods": ["Charges from +2 to −4 were calculated, in a supercell of 48 atoms whose images lie 9.8 Å apart. There, at one mean-value k-point, away from Γ, VASP relaxed 35 defect structures with PBEsol, and then, with r²SCAN, the best at each charge that the defect held. A relaxation stops, often at its first step in the second functional, once it is predicted to gain under 4 meV more in the first or 8 meV in the second (16 after its first step), and that gain is counted. One that runs out of steps may have up to 50 meV left. The size correction (after Kumagai and Oba) uses a static permittivity of 12.6. Of the structures in PBEsol, 8 began from random distortions, at charges of 0 and −1. Where PBEsol left other forms near the best there, the lowest few were relaxed in r²SCAN too. That stage found no clearly lower state that is counted.", "An electron that might trap itself beside it wasn't sought.", "Only the nearest neighbours are listed, so longer bonds may be left out.", "Every value leaves out spin–orbit coupling, which in r²SCAN narrows the host's gap by 0.10 eV (8%).", "The host was relaxed with its symmetry kept. On a coarser k-mesh that both codes took, VASP's gap with the supercell's PAW files differs from our DFT code's in HSE06 by −0.017 eV (−1.0%), and in DD-RSH-CAM by −0.084 eV (−4.5%). The conduction-band bottom is set by our DFT code's gap, so depths below it from VASP's cells would change by as much against VASP's own.", "DD-RSH-CAM's share of exact exchange comes from the electronic permittivity in r²SCAN, and wasn't made self-consistent. Fitted to the screening in the random-phase approximation on r²SCAN's bands, its inverse range is 1.20 Å⁻¹.", "The search can still miss a lower structure. In 91 settled defects of a random sample, twelve further random starting structures at each charge that they held lowered the least energy at some Fermi level by over 0.1 eV in 11, in r²SCAN's first supercell. The median of those falls was 0.4 eV (17% of the gap), and the largest 1.9 eV. Counting unstable charges too, 27 of 424 states fell by over 0.1 eV. This record's values include no such further random structures.", "To scale any error here, 0.1 eV is 6% of this crystal's gap in HSE06. The tests and other runs of ours that the methods' notes cite mostly used earlier builds of the programs."], "on r²SCAN": ["Aligned by the mean electrostatic potential, HSE06's valence-band top lies 0.18 eV below r²SCAN's, and its conduction-band bottom 0.21 eV above r²SCAN's, whose gap is 1.28 eV with the supercell's settings. Unless it is said below, a deep level stays put while those edges move, so its depth changes by that edge's shift.", "With r²SCAN, VASP also relaxed the states that are stable or nearly so in a larger supercell, of 96 atoms whose images lie 13.9 Å apart, and corrected them likewise. That changed their energies by −0.06 eV at 0. In that cell they and the perfect crystal were last relaxed with four k-points in place of one, which by itself changed their energies by up to 0.06 eV. The results include those changes, while the structures are the first cell's. Any other charge takes the change of the nearest one that was repeated. Counting from the valence-band top, the first cell alone gave no level in the gap.", "The defect is neutral at every Fermi level, with no level in the gap. No negative state was found to be stable in the gap (though the crossing (0/−1) lies only 0.36 eV inside the conduction band).", "At a charge of 0, it has 4 As at 2.58 Å, where Ga had 4 As at 2.46 Å.", "These energies put the crystal 3 meV per atom above its competing phases of other formulas, which is within the functional's error, so it is taken as level with them, which narrows the chemical potentials' range or fixes them.", "Where Sc has a partly filled d or f shell, its levels are less sure, since r²SCAN misplaces such a shell.", "With the Fermi level at the valence-band top, the formation energy is 3.70 eV at a charge of +2, 6.36 eV at −2, 9.10 eV at −3 and 12.04 eV at −4. By these runs those charges are never stable, and in a larger cell the defect may not keep them.", "The chemical potentials rest on energies at 0 K in r²SCAN, by our DFT code, of the elements, the host and any competing phases, each relaxed within its symmetry and searched for lower magnetic states in small cells. Those phases were picked from lists of known and predicted crystals by earlier calculations and learned potentials' estimates, so one may have been missed. Unmeasured cells that seem to be only the host with a little of the guest weren't counted.", "The formation energy depends only on the difference between the two chemical potentials, and other pairs may give the same."], "on HSE06": ["Our DFT code then relaxed the perfect cell and six of the defect's structures in HSE06, on the same lattice. The perfect cell's atoms hardly moved. The valence-band top and the gap of 1.67 eV are HSE06's by our DFT code for the crystal's own cell, whose atoms were relaxed likewise, but on a k-mesh and with its symmetry kept. That hardly changed the gap.", "At each structure's end our DFT code searched for a lower electronic state, with the net spin free. The atoms were held in that search, so it can miss a state that is lower only once they have moved. For the states that count it found none more than 0.03 eV lower.", "With r²SCAN, VASP also relaxed the states that are stable or nearly so in a larger supercell, of 96 atoms whose images lie 13.9 Å apart, and corrected them likewise. That changed their energies by −0.06 eV at 0. In that cell they and the perfect crystal were last relaxed with four k-points in place of one, which by itself changed their energies by up to 0.06 eV. HSE06 wasn't run in that cell, and its energies at those charges are given the same changes. Any other charge takes the change of the nearest one that was repeated.", "The defect is neutral at every Fermi level, with no level found in the gap. No positive state was found to be stable in the gap. No negative state was found to be stable in the gap (though the crossing (0/−1) lies only 0.46 eV inside the conduction band).", "Counting from the valence-band top, the study from r²SCAN's energies, in the same gap, has no level in the gap.", "At a charge of 0, it has 4 As at 2.60 Å, where Ga had 4 As at 2.46 Å.", "The defect's own relaxation in HSE06 gained 0.02 eV at +2, 0.00 eV at 0, 0.00 eV at −1, 0.00 eV at −2, 0.01 eV at −3 and 0.00 eV at −4.", "Where Sc has a partly filled d or f shell, its levels are less sure, since its starting structures and spins come from semilocal functionals, and a hybrid too can misplace such a shell."], "on DD-RSH-CAM": ["Our DFT code then relaxed the perfect cell and six of the defect's structures in DD-RSH-CAM, on the same lattice. The perfect cell's atoms moved by up to 0.01 Å, which gained 0.01 eV, and the defect's structures were given the same moves beforehand. The valence-band top and the gap of 1.89 eV are DD-RSH-CAM's by our DFT code for the crystal's own cell, whose atoms were relaxed likewise, but on a k-mesh and with its symmetry kept. That widened the gap by 0.01 eV. DD-RSH-CAM's share of exact exchange falls from 100% at short range to 9% at long range, which is the inverse of the crystal's electronic permittivity, and is half way between at 0.4 Å.", "At each structure's end our DFT code searched for a lower electronic state, with the net spin free. The atoms were held in that search, so it can miss a state that is lower only once they have moved. For the states that count it found none more than 0.03 eV lower.", "With r²SCAN, VASP also relaxed the states that are stable or nearly so in a larger supercell, of 96 atoms whose images lie 13.9 Å apart, and corrected them likewise. That changed their energies by −0.06 eV at 0. In that cell they and the perfect crystal were last relaxed with four k-points in place of one, which by itself changed their energies by up to 0.06 eV. DD-RSH-CAM wasn't run in that cell, and its energies at those charges are given the same changes. Any other charge takes the change of the nearest one that was repeated.", "The defect is neutral at every Fermi level, with no level found in the gap. No positive state was found to be stable in the gap. No negative state was found to be stable in the gap (though the crossing (0/−1) lies only 0.25 eV inside the conduction band).", "Counting from the valence-band top, the study from r²SCAN's energies, in HSE06's gap of 1.7 eV, has no level in the gap.", "At a charge of 0, it has 4 As at 2.59 Å, where Ga had 4 As at 2.46 Å.", "The defect's own relaxation in DD-RSH-CAM gained 0.01 eV at +2, 0.00 eV at 0, 0.01 eV at −1, 0.01 eV at −2, 0.01 eV at −3 and 0.01 eV at −4.", "Where Sc has a partly filled d or f shell, its levels are less sure, since its starting structures and spins come from semilocal functionals, and a hybrid too can misplace such a shell."]}, "run_times": ["HSE06 single point, with a search for lower states, in our DFT code (48 atoms): 113 s on 8 vCPUs (AMD EPYC).", "HSE06 relaxation, with a search for lower states, in our DFT code, 7 runs (48 atoms): 70 to 1,044 s each on 8 vCPUs (AMD EPYC, Intel Xeon).", "HSE06 band edges of the host in our DFT code (8 atoms): 5 s on 16 vCPUs (AMD EPYC).", "HSE06 relaxation of the host's own cell in our DFT code (8 atoms): 14 s on 8 vCPUs (AMD EPYC).", "HSE06 band edges of the host in our DFT code (8 atoms): 12 s on 8 vCPUs (AMD EPYC).", "DD-RSH-CAM single point, with a search for lower states, in our DFT code (48 atoms): 141 s on 8 vCPUs (AMD EPYC).", "DD-RSH-CAM relaxation, with a search for lower states, in our DFT code, 7 runs (48 atoms): 105 to 914 s each on 8 vCPUs (AMD EPYC, Intel Xeon).", "DD-RSH-CAM band edges of the host in our DFT code (8 atoms): 8 s on 16 vCPUs (AMD EPYC).", "DD-RSH-CAM relaxation of the host's own cell in our DFT code (8 atoms): 29 s on 8 vCPUs (Intel Xeon).", "DD-RSH-CAM band edges of the host in our DFT code (8 atoms): 76 s on 8 vCPUs (Intel Xeon).", "HSE06 single point of a reference in our DFT code, 2 runs (2 to 4 atoms): 18 to 23 s each on 8 vCPUs (AMD EPYC).", "r²SCAN single point, with a search for lower states, in our DFT code, 2 runs (48 atoms): 27 to 36 s each on 8 vCPUs (AMD EPYC).", "r²SCAN single point of a reference in our DFT code, 2 runs (2 to 4 atoms): 4 to 13 s each on 8 vCPUs (AMD EPYC)."]}